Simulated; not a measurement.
{"formula": "BiZn2VO6", "space_group": "P-1", "property": "vacancy", "of": {"defect": "Zn vacancy", "site": ["Zn", "2i", 0.2792, 0.3876, 0.6719], "charge": 0}, "method": {"name": "r²SCAN supercell, relaxed in a fixed cell", "program": "dft", "known_error": "In 25 pure metals the vacancy's energy was 0.3 eV from the measured one on average and up to 1.1 eV off, and five vacancies other than O's in compounds with a gap were 0.2 to 1.1 eV too low; no alloy or metallic compound was checked, and of magnetic compounds only two oxides, whose O vacancies were 0.3 and 0.9 eV too high."}, "notes": ["It is in a supercell of 80 atoms that repeats every 10.5 Å.", "In the compound the chemical potential of Zn is at most its element's, and wherever it is lower, the vacancy costs less by as much.", "Only the neutral defect was calculated, though in a crystal with a gap a charged one may cost less.", "An element's sites are numbered in the order in which the structure lists them.", "The values leave out spin–orbit coupling."], "values": {"formation_energy_with_its_atom_put_in_its_element_eV": 6.11, "element_as": "hcp Zn (space group P6_3/mmc)", "change_of_net_moment_muB": 0.0}, "structure": {"cell": {"a": 5.725, "b": 6.863, "c": 6.897, "alpha": 80.32, "beta": 79.11, "gamma": 80.56}, "sites": [["Bi", "2i", 0.2157, 0.2963, 0.2147], ["Zn", "2i", 0.2762, 0.9082, 0.5885], ["Zn", "2i", 0.2792, 0.3876, 0.6719], ["V", "2i", 0.2284, 0.8052, 0.1148], ["O", "2i", 0.009, 0.3131, 0.8941], ["O", "2i", 0.135, 0.6605, 0.6209], ["O", "2i", 0.1393, 0.9848, 0.279], ["O", "2i", 0.3373, 0.9058, 0.8823], ["O", "2i", 0.3581, 0.1904, 0.494], ["O", "2i", 0.4448, 0.6222, 0.1944]], "relaxed_in": "r²SCAN", "starting_structure": "a calculated one from the Materials Project"}, "ground_state": {"method": "r²SCAN", "program": "dft", "energy_above_hull_meV_per_atom": 3, "magnetic_order": "none"}, "notes_on_the_results": {"notes": ["Of the sites that DFT relaxed, the cheapest is Zn2. With no atom moved, it would take 7.37 eV in a run without spin, and perhaps far less with spin.", "Relaxing moves the nearest atoms: 4 O by between 0.44 Å inwards and 0.24 Å outwards. That counts only the distance from the site, and the whole move is up to 1.10 Å. The distances that shorten by 0.4 Å or more, to under 3.6 Å, are 1 O–O from 2.88 to 1.44 Å, 1 O–V from 4.08 to 2.76 Å, 1 Bi–O from 3.98 to 3.54 Å, 1 O–O from 3.65 to 3.04 Å and 1 O–O from 4.01 to 3.04 Å.", "The crystal's gap in r²SCAN is 3.02 eV, and the vacancy leaves 2.0 empty states in it, about 2.6 eV above the valence band. Its filled levels lie up to about 0.2 eV above the valence band.", "A learned potential (PET-OMat) gave DFT its first guesses, and found no other low minimum by pushing the atoms around this vacancy. Eight further starting structures for DFT had a new bond between two of the vacancy's anions. One of those gave the lowest form. Also relaxed: Zn2 from its first guess, 0.07 eV higher (its largest move is O's 0.28 Å); Zn2 from a starting structure with bonded anions, 0.19 eV higher (its largest move is O's 2.39 Å, its shortest new contact is O–O at 1.41 Å and its highest filled level lies about 0.4 eV above the valence band); Zn1 from its first guess, 0.20 eV higher (its largest move is O's 0.49 Å and its shortest new contact is Bi–O at 2.22 Å); Zn2 from a starting structure with bonded anions, 0.52 eV higher; Zn1 from a starting structure with bonded anions, 0.90 eV higher; Zn1 from a starting structure with bonded anions, 1.05 eV higher; Zn1 from a starting structure with bonded anions, 1.72 eV higher; Zn2 from a starting structure with bonded anions, 2.13 eV higher.", "The remaining notes are on the crystal's structure and ground state.", "Without spin–orbit coupling, a wide gap in r²SCAN of an oxide of Bi is typically within about 10% of the measured edge of absorption."]}, "run_times": {"this_property": ["The learned potential PET-OMat, relaxations of a supercell with a vacancy (79 atoms, 2 defect positions): 2.6 min on 16 vCPUs (Intel Xeon).", "r²SCAN relaxation in a fixed cell, 13 runs (8 k-points): from 38 s (79 atoms, 9 steps) to 4.0 min (79 atoms, 16 steps) on 16 vCPUs, summing to 21 min.", "r²SCAN single point, 29 runs: from 11 s (20 atoms, 72 k-points) to 4.2 min (79 atoms, 18 k-points, spin-polarised) on 16 vCPUs, summing to 35 min.", "r²SCAN single point (20 atoms, 32 k-points): 16 s on 4 vCPUs (Intel Xeon).", "Together these used 16 vCPU-hours.", "Its runs, timed or not, include those on the perfect crystal, but not any shared ones behind its element's energy."]}}